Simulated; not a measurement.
{"formula": "Fe2WAl", "space_group": "Fm-3m", "property": "magnetocrystalline anisotropy and orbital moments", "method": {"name": "r²SCAN with spin–orbit coupling, in the projected form, by second variation, summed by tetrahedra", "program": "dft", "known_error": "On 20 ferromagnetic metals in our tests, given their measured structures and orders, it had the measured easy direction for 16 and the anisotropy constant within a factor of two for 10, but another order can reverse its sign. r²SCAN has no unique form for spins that can tilt. On 60 random magnets with small cells, in the DFT code but with smearing, older PAW data and coarser k-meshes, the spin–orbit part in its multicollinear form, which we trust less, differed from the projected form's by a median of 21%, and had the other sign for 6. In the projected form, second variation came within 10% of self-consistent runs for 56 of the 58 of those that had both."}, "notes": ["With so heavy an element, second variation can be a third off a self-consistent result.", "The anisotropy is for 0 K, and includes the dipolar energy. We haven't tested the orbital moments against measurements.", "The remaining notes are on the crystal's structure and ground state.", "r²SCAN puts the magnetic metals Cr, Fe and Co too low in energy beside many of their compounds, so one that has been made can seem unstable, most of all where that element is among its competing phases.", "r²SCAN can give a metal moments that are too large, or that the real one lacks, and can choose the wrong order."], "caution": "The crystal's structure or ground state is in some doubt; see the notes after the results.", "structure": {"cell": {"a": 5.888}, "sites": [["Fe", "8c", 0.25, 0.25, 0.25], ["W", "4a", 0, 0, 0], ["Al", "4b", 0.5, 0.5, 0.5]], "relaxed_in": "r²SCAN", "starting_structure": "a calculated one from the Materials Project"}, "values": {"anisotropy_constant_MJ_per_m3": -4.32, "anisotropy_energy_meV_per_magnetic_atom": -0.69, "easy_plane_at_right_angles_to": "c", "direction_is_clear_of_the_k_point_error": true, "orbital_moments_μB": {"spins along c": {"Fe": 0.079}, "spins along a": {"Fe": 0.067}}}, "ground_state": {"method": "r²SCAN", "program": "dft", "energy_above_hull_meV_per_atom": 64, "magnetic_order": "antiferromagnetic"}, "notes_on_the_results": {"notes": ["In the calculated order, spins are opposed in 1/3 of the Fe–Fe pairs at 2.94 Å and in 2/3 at 4.16 Å. The real crystal's pattern can be another.", "Spin–orbit coupling is added to the collinear state by second variation. In r²SCAN the spin moments within atomic spheres are Fe ±1.86 μB.", "The spins lie in the plane at right angles to c. Along c they cost 0.69 meV per magnetic atom more, so K = −4.32 MJ/m³, to within about 0.10 from the k-points and how they are summed. The order has less symmetry than the crystal, and this is for the domain whose spins are reversed by the shortest step along [011] and kept by that along [110].", "In meV per magnetic atom, the energy along a less that along c is made of −0.64 from spin–orbit coupling in second variation with smearing, +0.00 from removing the smearing and −0.04 from the dipolar fields between the atoms (without a sample's shape). Half the change in each element's spin–orbit energy is Fe +0.00, W −0.62, Al +0.01. That splits what two elements cause together equally between them, and would add up to the first part if second order were exact.", "Orbital moments are means over a site's atoms, projected on orthogonalised (Löwdin) atomic orbitals, in second variation, and positive where parallel to the atom's spin.", "The dipolar part is summed over the spin density of the run without spin–orbit coupling. It leaves out each atom's field on itself, taking an atom to be all the points that lie nearest to it.", "In its projected form, r²SCAN sees the spin density only along the direction that is being tested, so a tilt of the spins away from that direction has no exchange field.", "The finest k-mesh has 4,536 points. The directions' energies are summed on it by tetrahedra, which have no smearing but converge more slowly with the k-mesh. The density, the spin and orbital moments and the elements' shares have a Gaussian smearing of 0.1 eV. The PAW data and the cutoff, of 561 eV, are the defaults of the DFT code.", "The remaining notes are on the crystal's structure and ground state.", "In its magnetic order, a distortion strains the crystal by up to 1.8%, which is averaged out in the structure that is given."]}, "run_times": {"this_property": ["r²SCAN single point (8 atoms, 567 k-points, spin-polarised): 15 s on 4 vCPUs (Intel Xeon).", "NumPy and SciPy, dipolar sum over the spin density: 3 s on 4 vCPUs (Intel Xeon).", "r²SCAN single point with force-theorem magnetic anisotropy, continued from the converged state (8 atoms, 567 k-points, 4,536-point k-mesh for the non-self-consistent bands, spin-polarised): 2.6 min on 4 vCPUs (Intel Xeon).", "Together these used 12 vCPU-minutes."]}}